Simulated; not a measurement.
{"formula": "Ce2Fe2O5S2", "space_group": "I4/mmm", "property": "magnetic ordering temperature, exchange couplings and magnons", "method": {"name": "r²SCAN fit to collinear orders' energies, with a classical Monte Carlo", "program": "The DFT code and UppASD 6.0.2", "known_error": "On insulators in our tests, it came within a quarter of the measured ordering temperature for 8 of 17, and was mostly too high."}, "notes": ["The couplings are from the energies of collinear orders, with the relaxed crystal held. 13 runs were made, in cells of up to 22 atoms. The k-meshes have 60 to 128 points.", "The Curie–Weiss temperature is much rougher than an ordering temperature, and can have the wrong sign where couplings compete.", "A coupling's neighbours are the number of such pairs that an atom of its first site has, on average.", "With the same couplings, quantum spins S would have mean-field and Curie–Weiss temperatures (S + 1)/S times as large as these classical ones.", "For Cr, Mn, Fe and Ni, r²SCAN's couplings are about 1.2 to 2.2 times too strong (judging by Alaei et al., arXiv:2504.15764). Classical spins order too low, which partly hides that in the temperature.", "The remaining notes are on the crystal's structure and ground state.", "r²SCAN can choose the wrong magnetic order, or give one to a crystal that really has none."], "caution": "Some of these results are doubtful; see the notes after them.", "values": {"neel_temperature_K": 463, "mean_field_temperature_K": 1530, "curie_weiss_temperature_K": -1680, "model_keeps_the_order": true, "magnon_bandwidth_meV": 155, "fastest_magnon_speed_km_per_s": 40, "mean_spins_with_what_they_induce_μB": {"Fe": 5.0}, "chief_couplings": [{"pair": "Fe–Fe", "distance_Å": 3.52, "neighbours": 1, "spins": "opposed", "J_meV": -244.0}, {"pair": "Fe–Fe", "distance_Å": 3.82, "neighbours": 4, "spins": "opposed", "J_meV": -42.7}, {"pair": "Fe–Fe", "distance_Å": 5.19, "neighbours": 4, "spins": "parallel", "J_meV": -2.5}, {"pair": "Fe–Fe", "distance_Å": 5.4, "neighbours": 4, "spins": "parallel", "J_meV": -2.2}]}, "structure": {"cell": {"a": 3.822, "c": 23.29}, "sites": [["Ce", "4e", 0, 0, 0.3388], ["Fe", "4e", 0, 0, 0.0755], ["O", "2a", 0, 0, 0], ["O", "8g", 0, 0.5, 0.1042], ["S", "4e", 0, 0, 0.2102]], "relaxed_in": "r²SCAN", "starting_structure": "a calculated one from the Alexandria database"}, "ground_state": {"method": "r²SCAN", "program": "dft", "energy_above_hull_meV_per_atom": 130, "magnetic_order": "antiferromagnetic"}, "notes_on_the_results": {"notes": ["They are fitted to E = −Σ J e·e over pairs of unit vectors, so a positive J favours parallel spins. There are 6 couplings, out to 8.6 Å, which take in those of longer bonds. Of the couplings, 2 are too small to tell from none, and taken as none. The fit misses the energies by 1.4 meV per spin, where those energies span 420 meV per spin.", "All of one atom's couplings add up to: Fe +396 meV. In such a sum each counts as positive where it favours this order. In the model, parallel spins lie 415 meV per spin above this order, with the structure held.", "In the model this order is stable against every small turn, so no spiral, canting or other order lies lower.", "In one direction its order has next to no stiffness, since its layers or chains are hardly coupled or since couplings cancel, and a lone layer or chain of such spins never quite orders. So the Monte Carlo's figure is only an estimate: the temperature at which the order spreads across the finite sample that was simulated, or across one of its layers. Whether and where the real crystal orders would depend on its anisotropy and on quantum fluctuations, which are left out.", "The magnons are from linear spin-wave theory without anisotropy. The long waves' speed in the slowest direction couldn't be settled.", "The remaining notes are on the crystal's structure and ground state.", "Without a U, the gap in r²SCAN of a compound with moments on an open d shell can be several times too narrow."]}, "run_times": {"this_property": ["r²SCAN single point, 8 runs (22 atoms, 60 k-points, spin-polarised): 9 to 39 s each on 16 vCPUs, summing to 2.7 min.", "r²SCAN single point, 5 runs (spin-polarised): from 18 s (11 atoms, 128 k-points) to 43 s (22 atoms, 64 k-points) on 4 vCPUs (Intel Xeon), summing to 2.7 min.", "UppASD, classical Heisenberg Monte Carlo temperature scan with the model's ground state and spin waves (4 spins and 26 couplings per cell, supercells of some thousands of spins): 24 s on 16 vCPUs (Intel Xeon).", "Together these used 60 vCPU-minutes."]}}